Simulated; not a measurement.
{"formula": "CrPSeS3", "space_group": "C2/m", "property": "band gap", "method": {"name": "HSE06, without phonons or spin–orbit coupling", "program": "dft", "known_error": "In our tests on 44 magnetic insulators of 3d metals, HSE06 missed the measured gap, mostly an edge of absorption, by 0.7 eV on average, and was usually too wide."}, "notes": ["Whether the gap is direct is judged in the zone of the magnetic cell, which is twice as large as the crystal's primitive cell and folds its bands.", "HSE06 can open a false gap in a magnetic chalcogenide, pnictide or intermetallic compound of V, Cr, Fe, Co or Ni that is really a metal, or make a real gap far too wide: in one of our tests three times the measured one.", "The remaining notes are on the crystal's structure and ground state.", "r²SCAN+rVV10 can choose the wrong magnetic order, or give one to a crystal that really has none."], "values": {"band_gap_eV": 2.32, "gap_type": "indirect", "least_direct_gap_eV": 2.36}, "structure": {"cell": {"a": 11.202, "b": 7.388, "c": 6.185, "beta": 90.9}, "sites": [["Cr", "4g", 0, 0.24, 0], ["P", "4i", 0.1979, 0, 0.837], ["Se", "4i", 0.3978, 0, 0.7947], ["S", "4i", 0.1262, 0, 0.1467], ["S", "8j", 0.1347, 0.2312, 0.7042]], "relaxed_in": "r²SCAN+rVV10", "starting_structure": "a calculated one from the Open Quantum Materials Database"}, "ground_state": {"method": "r²SCAN+rVV10", "program": "dft", "energy_above_hull_meV_per_atom": 0, "band_gap_eV": 1.5, "magnetic_order": "antiferromagnetic"}, "run_times": {"this_property": ["HSE06 single point with band energies (24 atoms, 18 k-points, bands at 9 k-points, spin-polarised): 56 s on 16 vCPUs (AMD EPYC)."]}}